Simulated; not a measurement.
{"property": "how strain changes a point defect's energies", "host": "fcc Ag", "formula": "Ag", "defect": "Al on a site of Ag", "symbol": "Al_Ag", "method": "Plane-wave PAW DFT, in a supercell of 108 sites with 6×6×6 k-points, Methfessel–Paxton smearing of 0.2 eV and the defect's own symmetry, at 0 K and without vibrations, dispersion or spin–orbit coupling. It started on that site and was rattled and relaxed, and no other site was searched. PBEsol relaxed the atoms to 0.005 eV/Å without strain, and to 0.01 at each strain of the series. r²SCAN and RPBE each moved the atoms again, without strain. Each method has its own lattice and elastic constants, and its cutoff's middle is 390 eV in PBEsol, 450 eV in r²SCAN and 390 eV in RPBE. Each relaxed cell was searched for lower electronic states of that symmetry. A strained one starts from the unstrained structure and magnetic order, so another form may come lower under strain. Dipoles come from the stress less the perfect supercell's, averaged over the defect's own symmetry.", "known_error": "On about 4×4×4 k-points the main method (PBEsol, or RPBE in Fe, Co and Ni) missed 63 measured volumes of solutes and vacancies in elemental metals by just over 25% of their mean size on average, with every clear sign right, which narrowly fails a mark that was set beforehand. It was worst in iron and for both vacancies that were checked, whose contractions came out about twice the measured ones. No compound was checked. The series' departures from straight lines depend on the k-mesh, and are unsure.", "definitions": "Strain and stress are positive in tension. The conventional cell's a lies along x and its b in the plane of x and y, and tensors are listed as xx, yy, zz, yz, xz and xy. The elastic dipole is minus the formation energy's slope in the strain, with the atoms' chemical potentials fixed. The relaxation volume is that energy's slope in the pressure, where 1 Å³ is 6.24 meV/GPa. It's the crystal's change of volume at a fixed number of sites. An atom's listed neighbours are only its nearest, and may leave out bonds that are over about a tenth longer. Under biaxial strain the crystal is a film on the named plane with a free face, and under uniaxial stress a bar along the named direction with free sides, both by linear elasticity.", "notes": ["In this host even 6×6×6 k-points leave a solute's relaxation volume somewhat uncertain. "], "host_crystal": {"space_group": "Fm-3m", "a_b_c_Å": {"PBEsol": [4.054, 4.054, 4.054], "r²SCAN": [4.105, 4.105, 4.105], "RPBE": [4.211, 4.211, 4.211]}, "volume_per_atom_Å3": {"PBEsol": 16.65, "r²SCAN": 17.29, "RPBE": 18.67}, "bulk_modulus_GPa": {"PBEsol": 119, "r²SCAN": 103, "RPBE": 74}, "elastic_constants_in_PBEsol_GPa": {"C11": 144, "C12": 106, "C44": 53}}, "structure_in_PBEsol": {"point_group_within_0.04_Å": "m-3m", "in_words": "One Al has 12 Ag at 2.84 Å, and lies on a site of Ag, which in the perfect crystal has 12 neighbours at a mean 2.87 Å.", "nearest_atoms_Å": ["Al 0.00 0.00 0.00", "Ag 0.00 -2.01 2.01", "Ag -2.01 2.01 0.00", "Ag -2.01 0.00 2.01", "Ag 0.00 2.01 2.01", "Ag 2.01 -2.01 0.00", "Ag -2.01 0.00 -2.01", "Ag 0.00 2.01 -2.01", "Ag 2.01 2.01 0.00", "Ag 2.01 0.00 -2.01", "Ag -2.01 -2.01 0.00", "Ag 2.01 0.00 2.01", "Ag 0.00 -2.01 -2.01"]}, "Bader_charges_and_volumes_in_PBEsol": "Al +1.14 e and 11.0 Å³", "elastic_dipole_eV": {"r²SCAN": [-1.6, -1.6, -1.6, 0.0, 0.0, 0.0], "RPBE": [-1.8, -1.8, -1.8, 0.0, 0.0, 0.0]}, "relaxation_volume_Å3": {"r²SCAN": -2.5, "RPBE": -3.8}, "slopes_of_the_formation_energy": {"meV_per_%_of_biaxial_strain": {"(1 1 1)": {"r²SCAN": 17, "RPBE": 20}}, "meV_per_%_of_strain_under_uniaxial_stress": {"[1 0 0]": {"r²SCAN": 2, "RPBE": 3}}}, "agreement_of_the_methods": "Each of the defect's volumes and slopes has 3 methods. Of the 2 that aren't close to zero, they agree on every sign, and their range is a median 55% of the largest size.", "series_in_PBEsol": {"hydrostatic_pressure": {"volume_change_%": [-1.5, 0.0, 1.5], "pressure_GPa": [1.87, 0.0, -1.7], "defect": {"change_in_formation_energy_meV": [-16, 0, 15], "mean_distance_from_Al_to_its_12_nearest_Ag_Å": [2.826, 2.841, 2.855]}}, "biaxial_strain_on_(1 1 1)": {"strain_%": [-2.0, -1.0, 0.0, 1.0, 2.0], "stress_GPa": [-4.72, -2.18, 0.0, 1.84, 3.35], "volume_change_per_unit_strain": 1.12, "defect": {"change_in_formation_energy_meV": [-36, -13, 0, 12, 20], "mean_distance_from_Al_to_its_12_nearest_Ag_Å": [2.82, 2.83, 2.841, 2.851, 2.862]}}, "uniaxial_stress_along_[1 0 0]": {"strain_%": [-1.0, 0.0, 1.0], "stress_GPa": [-0.51, 0.0, 0.56], "volume_change_per_unit_strain": 0.15, "defect": {"change_in_formation_energy_meV": [-2, 0, 0], "mean_distance_from_Al_to_its_12_nearest_Ag_Å": [2.839, 2.841, 2.842]}}}, "run_times": ["PBEsol relaxation, in the DFT code (108 atoms): 48 s on 16 vCPUs (AMD EPYC).", "PBEsol relaxation and search for lower states of the perfect supercell, in the DFT code (108 atoms): 148 s on 16 vCPUs (AMD EPYC).", "PBEsol relaxation and search for lower states, in the DFT code (108 atoms): 235 s on 16 vCPUs (AMD EPYC).", "PBEsol relaxations and searches for lower states under strain of the perfect supercell, in the DFT code, 2 runs (108 atoms): 435 to 941 s each on 16 vCPUs (AMD EPYC).", "PBEsol relaxations and searches for lower states under strain, in the DFT code, 2 runs (108 atoms): 585 to 805 s each on 16 vCPUs (AMD EPYC, Intel Xeon).", "PBEsol relaxations and searches for lower states under strain of the perfect supercell, in the DFT code, in which at least one calculation stopped for want of memory (108 atoms): 2,046 s on 16 vCPUs (AMD EPYC).", "PBEsol relaxations and searches for lower states under strain of the perfect supercell, in the DFT code (108 atoms): 1,536 s on 32 vCPUs (Intel Xeon).", "PBEsol relaxations and searches for lower states under strain, in the DFT code, in which at least one calculation stopped for want of memory (108 atoms): 540 s on 16 vCPUs (Intel Xeon).", "PBEsol relaxations and searches for lower states under strain, in the DFT code (108 atoms): 799 s on 32 vCPUs (AMD EPYC).", "r²SCAN relaxation and search for lower states of the perfect supercell, in the DFT code (108 atoms): 431 s on 16 vCPUs (AMD EPYC).", "r²SCAN relaxation and search for lower states, in the DFT code (108 atoms): 454 s on 16 vCPUs (Intel Xeon).", "RPBE relaxation and search for lower states of the perfect supercell, in the DFT code (108 atoms): 187 s on 16 vCPUs (AMD EPYC).", "RPBE relaxation and search for lower states, in the DFT code (108 atoms): 264 s on 16 vCPUs (Intel Xeon)."]}